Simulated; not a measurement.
{"subject": "A step of wet etching: the Ge–Si bond of Ge(SiH₃)(OH)F–SiH₃, attacked in water by water, with 3 further water molecules", "context": "The cluster is a free molecule that stands for one site of SiGe, with no lattice to hold it. The etchant is met in rinses and every aqueous bath. Clusters and etchants are crossed systematically, so this needn't be a workable etch, and one step's rate isn't a film's etch rate.", "cluster_smiles": "[OH][Ge:1]([F])([SiH3])[SiH3:2]", "etchant_smiles": "[OH2:3]", "numbered_atoms": "1 is the centre, 2 leaves it, and 3 or an atom like it attacks. Protons on N, O, S and halogens are free to move, so the names are of the starting forms.", "total_charge": 0, "method": {"search": "A learned potential (OrbMol-v2), with a correction for the solvent that we fitted to DFT, searched at random for the complexes, intermediates and saddles, with protons passing directly or by way of the other molecules. It kept only paths on which the named etchant breaks the named bond, though a water may bind the centre too, and which leave the cluster's other bonds whole. So an attack by another of the molecules, on another bond or on a capping group may be faster. Most of that search ran on a quicker network that we taught to copy the potential, which then refined the lowest. All structures are closed shells, so no path by way of radicals, or of the solid's own electrons and holes, was searched.", "structures_and_vibrations": "B3LYP-D4 in PySCF, in a C-PCM continuum of water with SMD's radii (but at least 2 Å for metals), then converged the lowest candidates, followed each saddle downhill to both its ends by relaxations in short steps, and gave the vibrations, by differences of its forces. Its basis is def2-SVP on H to F, and def2-TZVP on heavier atoms without the main groups' f functions, with diffuse functions on N, chalcogens and halogens. Every structure, vibration and energy here is from DFT or beyond. ", "energies": "Final energies are single points by PySCF, in the def2-TZVPD basis with density fitting, in SMD's continuum of water at 25 °C, with SMD18's radii for Br and I and at least 2 Å for each metal. Elements past Kr have def2's scalar-relativistic core potentials, and there is no other relativity, no spin–orbit coupling and no counterpoise correction. The second continuum is C-PCM, with 1.2 times the van der Waals radii (1.32 Å for H, and at least 2.4 Å for metals) and no surface tensions. The values in a vacuum are on the same structures. There most ions with two or more negative charges don't bind their last electrons, which only the basis holds in. CCSD(T) is a composite estimate of its basis limit in a vacuum, with ωB97M-V's solvation energy added: Hartree–Fock in quadruple zeta, MP2's correlation extrapolated from triple and quadruple zeta (both by PySCF), and Psi4's DLPNO-CCSD(T) less its local MP2 in triple zeta, with its normal cut-offs, but for a tight one on pairs and looser ones on triples. The bases are jun-cc-pV(n+d)Z for H, B to F and Al to Cl, cc-pwCVnZ for the d block, and aug-cc-pwCVnZ less its highest diffuse shell for the heavier p block, with core potentials from Cu on. The d block's outer cores and the heavier p block's d shells are correlated, and other cores are frozen. On 14 small reactions of ours, the local approximation was 0.014 eV (0.6% of their mean size) from canonical CCSD(T) on average, and at most 0.04 eV (3%), and bound every complex a little too weakly.", "charges_and_bond_orders": "Charges, Wiberg's bond orders (both in intrinsic atomic orbitals) and frontier levels are ωB97M-V's in SMD. Atoms are numbered by their lines in that point's own structure, and angles are in degrees.", "free_energies": "A free energy adds to each method's energy the zero-point and thermal terms of a rigid rotor and harmonic oscillator, with Grimme's free-rotor entropy for soft modes, at 1 mol/L. Each state is the lowest arrangement that was found for it, with no symmetry number or entropy of conformers, so values are for one bond. Changes of conformer and of hydrogen bonds, the moves of protons away from an intermediate's centre or within the reactants' and products' complexes, and a metal's uptake of water are all taken to be fast.", "barriers_and_rates": "The barrier is the largest rise in free energy along the path, from the separate reactants, their complex, or any intermediate that is reached before that rise's top. B3LYP-D4, with estimated thermal terms, judges which minima off the path are so reached. But where such a minimum seemed deep enough to raise the barrier, and its way in lay within about 30 kJ/mol of that top, ωB97M-V at 25 °C settles it for all methods. Every method's barrier is along the path that is lowest by ωB97M-V, which needn't be its own lowest. Rates are Eyring's, with no tunnelling or recrossing. The continuum is that of pure water at 25 °C at every temperature, which is a rough stand-in for a hot or concentrated bath, and its own entropy is counted in the energy. Bringing molecules together costs a gas's entropy here, so a barrier from the separate reactants probably grows too fast with temperature, by roughly 15 kJ/mol in 100 K, and these rates give no reliable activation energy."}, "known_errors": "These calculations missed their check against measurements, in every method. On 31 measured rates of molecules in water, ωB97M-V's barriers are 13 kJ/mol (17%) off on average, which is over a hundredfold in rate. It orders 49 of 53 clearly different pairs of molecules' rates rightly, but its differences are about as far off as the measured ones are large. Against 19 etch rates of Si, Ge and their compounds, each taken as one site's barrier, it's 27 kJ/mol (30%) off, and orders only 16 of 21 clear pairs rightly, so it doesn't predict selectivities. Its 22 activation energies are 30 kJ/mol (51%) too low on average. No molecule tested an oxidation, fluoride's attack on Si, or any bond of Si or Ge but Si–O, and nothing tested HfO₂, ZrO₂, a low-k film or any III–V compound but AlN. For bonds of Ge, ωB97M-V rightly makes SiGe slower than Si in TMAH, but with a barrier 40 kJ/mol (46%) too high. That of Ge in H₂O₂ is 57 (83%) too high, which wrongly makes it slower than Si there, though it really etches far faster. In our own tests, three new searches in place of the one, with an earlier and less thorough way of following them up, moved 102 barriers by 4 kJ/mol (6%) on average, 13 of them by over 10, and by at most 26. Converging and vibrating the structures again in a triple-zeta basis on every atom moved 21 smaller cases' barriers by 1.2 kJ/mol (1.4%) on average, and by at most 4. The forces leave out the grid's response. Adding it, on a finer grid, moved 34 structures' free energies by 0.3 kJ/mol on average (0.4% of a typical barrier), and by at most 3.", "separate_reactants": {"about": "The zero of every level is the cluster alone at 1 mol/L, and the etchant together with its waters at 13.8 mol/L, which is pure water's 55.3 shared among such clusters, each in the continuum.", "cluster": {"centre": "Ge2", "centre's_charge": 0.91, "centre's_neighbours": [{"atoms": "Ge2–Si5", "group": "SiH₃, which leaves", "length_ang": 2.404, "bond_order": 0.94, "charge": 0.44}, {"atoms": "Ge2–O1", "group": "OH", "length_ang": 1.812, "bond_order": 0.79, "charge": -0.87, "hydrogen_bonds_accepted": 0, "angle_from_the_leaving_atom": 105}, {"atoms": "Ge2–F3", "group": "F", "length_ang": 1.821, "bond_order": 0.57, "charge": -0.61, "hydrogen_bonds_accepted": 0, "angle_from_the_leaving_atom": 104}, {"atoms": "Ge2–Si4", "group": "SiH₃", "length_ang": 2.411, "bond_order": 0.93, "charge": 0.43, "angle_from_the_leaving_atom": 127}], "highest_filled_eV": -9.652, "lowest_empty_eV": 0.8}, "etchant_with_its_waters": {"molecules": "4 H₂O", "highest_filled_eV": -11.552}}, "mechanism": "associative: the centre takes a new group, and the bond breaks afterwards", "lowest_path_found": [{"point": "the reactants' complex", "molecules": "GeSi₂H₇OF + 4 H₂O", "free_energy_at_25_C_kJ_per_mol": {"ωB97M-V": 14.4, "PBE0-D3(BJ)": 10.9, "r²SCAN-D4": 9.6, "LC-ωPBE-D3(BJ)": 15.4, "ωB97M-V in C-PCM": 16.5}, "energy_without_thermal_terms_by_ωB97M-V_kJ_per_mol": -33.5, "centre": "Ge2", "centre's_charge": 0.88, "centre's_neighbours": [{"atoms": "Ge2–Si5", "group": "SiH₃, which leaves", "length_ang": 2.41, "bond_order": 0.94, "charge": 0.44}, {"atoms": "Ge2–O1", "group": "OH", "length_ang": 1.806, "bond_order": 0.8, "charge": -0.84, "hydrogen_bonds_accepted": 1, "angle_from_the_leaving_atom": 112}, {"atoms": "Ge2–F3", "group": "F", "length_ang": 1.837, "bond_order": 0.55, "charge": -0.59, "hydrogen_bonds_accepted": 1, "angle_from_the_leaving_atom": 102}, {"atoms": "Ge2–Si4", "group": "SiH₃", "length_ang": 2.404, "bond_order": 0.95, "charge": 0.46, "angle_from_the_leaving_atom": 128}]}, {"point": "saddle 1", "what": "Between the two ends of its descents, Ge2–O9 forms, H22 moves from O8 to O6 and H24 moves from O9 to O8.", "unstable_mode_per_cm": "685i", "that_mode_mostly_changes": ["O6–H22", "O8–H22"], "free_energy_at_25_C_kJ_per_mol": {"ωB97M-V": 61.6, "PBE0-D3(BJ)": 54.0, "r²SCAN-D4": 44.8, "LC-ωPBE-D3(BJ)": 57.5, "ωB97M-V in C-PCM": 65.9}, "energy_without_thermal_terms_by_ωB97M-V_kJ_per_mol": 20.2, "note": "By ωB97M-V, with the thermal terms, it lies under a neighbouring minimum, and so is no barrier from that side.", "centre": "Ge2", "centre's_charge": 0.89, "centre's_neighbours": [{"atoms": "Ge2–Si5", "group": "SiH₃, which leaves", "length_ang": 2.396, "bond_order": 0.94, "charge": 0.41}, {"atoms": "Ge2–O1", "group": "OH", "length_ang": 1.86, "bond_order": 0.66, "charge": -0.83, "hydrogen_bonds_accepted": 1, "angle_from_the_leaving_atom": 115}, {"atoms": "Ge2–F3", "group": "F", "length_ang": 2.022, "bond_order": 0.34, "charge": -0.72, "hydrogen_bonds_accepted": 0, "angle_from_the_leaving_atom": 86}, {"atoms": "Ge2–Si4", "group": "SiH₃", "length_ang": 2.394, "bond_order": 0.94, "charge": 0.41, "angle_from_the_leaving_atom": 128}, {"atoms": "Ge2–O9", "group": "OH", "length_ang": 1.981, "bond_order": 0.5, "charge": -0.85, "hydrogen_bonds_accepted": 1, "angle_from_the_leaving_atom": 98}], "other_changing_bonds": [{"atoms": "O6–H22", "length_ang": 1.224, "bond_order": 0.41}, {"atoms": "O8–H22", "length_ang": 1.194, "bond_order": 0.43}, {"atoms": "O8–H24", "length_ang": 1.062, "bond_order": 0.59}, {"atoms": "O9–H24", "length_ang": 1.438, "bond_order": 0.25}]}, {"point": "intermediate 1", "what": "an adduct", "molecules": "GeSi₂H₈O₂F⁻ + H₃O⁺ + 2 H₂O", "free_energy_at_25_C_kJ_per_mol": {"ωB97M-V": 65.4, "PBE0-D3(BJ)": 60.5, "r²SCAN-D4": 53.0, "LC-ωPBE-D3(BJ)": 63.4, "ωB97M-V in C-PCM": 70.9}, "energy_without_thermal_terms_by_ωB97M-V_kJ_per_mol": 13.7, "centre": "Ge2", "centre's_charge": 0.89, "centre's_neighbours": [{"atoms": "Ge2–Si5", "group": "SiH₃, which leaves", "length_ang": 2.394, "bond_order": 0.94, "charge": 0.42}, {"atoms": "Ge2–O1", "group": "OH", "length_ang": 1.875, "bond_order": 0.63, "charge": -0.81, "hydrogen_bonds_accepted": 1, "angle_from_the_leaving_atom": 114}, {"atoms": "Ge2–F3", "group": "F", "length_ang": 2.049, "bond_order": 0.33, "charge": -0.73, "hydrogen_bonds_accepted": 0, "angle_from_the_leaving_atom": 85}, {"atoms": "Ge2–Si4", "group": "SiH₃", "length_ang": 2.392, "bond_order": 0.94, "charge": 0.41, "angle_from_the_leaving_atom": 129}, {"atoms": "Ge2–O9", "group": "OH", "length_ang": 1.943, "bond_order": 0.55, "charge": -0.88, "hydrogen_bonds_accepted": 1, "angle_from_the_leaving_atom": 100}]}, {"point": "saddle 2", "what": "Between the two ends of its descents, Ge2–Si5 breaks.", "unstable_mode_per_cm": "45i", "that_mode_mostly_changes": ["Ge2–Si5"], "free_energy_at_25_C_kJ_per_mol": {"ωB97M-V": 158.3, "PBE0-D3(BJ)": 150.5, "r²SCAN-D4": 148.2, "LC-ωPBE-D3(BJ)": 168.2, "ωB97M-V in C-PCM": 166.5}, "energy_without_thermal_terms_by_ωB97M-V_kJ_per_mol": 111.1, "centre": "Ge2", "centre's_charge": 1.35, "centre's_neighbours": [{"atoms": "Ge2–Si5", "group": "SiH₃, which leaves", "length_ang": 3.641, "bond_order": 0.08, "charge": -0.27}, {"atoms": "Ge2–O1", "group": "OH", "length_ang": 1.794, "bond_order": 0.77, "charge": -0.84, "hydrogen_bonds_accepted": 1, "angle_from_the_leaving_atom": 66}, {"atoms": "Ge2–F3", "group": "F", "length_ang": 1.794, "bond_order": 0.59, "charge": -0.6, "hydrogen_bonds_accepted": 0, "angle_from_the_leaving_atom": 161}, {"atoms": "Ge2–Si4", "group": "SiH₃", "length_ang": 2.391, "bond_order": 0.91, "charge": 0.44, "angle_from_the_leaving_atom": 73}, {"atoms": "Ge2–O6", "group": "OH", "length_ang": 1.814, "bond_order": 0.71, "charge": -0.82, "hydrogen_bonds_accepted": 1, "angle_from_the_leaving_atom": 93}]}, {"point": "intermediate 2", "what": "an intermediate with the bond broken and a new group on the centre", "molecules": "GeSiH₅O₂F + SiH₃⁻ + H₃O⁺ + 2 H₂O", "free_energy_at_25_C_kJ_per_mol": {"ωB97M-V": 155.6, "PBE0-D3(BJ)": 145.5, "r²SCAN-D4": 140.6, "LC-ωPBE-D3(BJ)": 162.3, "ωB97M-V in C-PCM": 169.3}, "energy_without_thermal_terms_by_ωB97M-V_kJ_per_mol": 109.2, "centre": "Ge2", "centre's_charge": 1.38, "centre's_neighbours": [{"atoms": "Ge2–Si5", "group": "SiH₃, which leaves", "length_ang": 4.153, "bond_order": 0, "charge": -0.27}, {"atoms": "Ge2–O1", "group": "OH", "length_ang": 1.812, "bond_order": 0.72, "charge": -0.82, "hydrogen_bonds_accepted": 1, "angle_from_the_leaving_atom": 126}, {"atoms": "Ge2–F3", "group": "F", "length_ang": 1.787, "bond_order": 0.61, "charge": -0.59, "hydrogen_bonds_accepted": 0, "angle_from_the_leaving_atom": 127}, {"atoms": "Ge2–Si4", "group": "SiH₃", "length_ang": 2.396, "bond_order": 0.91, "charge": 0.43, "angle_from_the_leaving_atom": 69}, {"atoms": "Ge2–O9", "group": "OH", "length_ang": 1.782, "bond_order": 0.8, "charge": -0.84, "hydrogen_bonds_accepted": 1, "angle_from_the_leaving_atom": 51}]}, {"point": "saddle 3", "what": "Between the two ends of its descents, H10 moves from O1 to Si5 and H22 moves from O8 to O1.", "unstable_mode_per_cm": "916i", "that_mode_mostly_changes": ["O1–H10", "Si5–H10"], "free_energy_at_25_C_kJ_per_mol": {"ωB97M-V": 151.4, "PBE0-D3(BJ)": 138.4, "r²SCAN-D4": 130.1, "LC-ωPBE-D3(BJ)": 156.0, "ωB97M-V in C-PCM": 158.8}, "energy_without_thermal_terms_by_ωB97M-V_kJ_per_mol": 119.8, "note": "By ωB97M-V, with the thermal terms, it lies under a neighbouring minimum, and so is no barrier from that side.", "centre": "Ge2", "centre's_charge": 1.37, "centre's_neighbours": [{"atoms": "Ge2–Si5", "group": "SiH₃, which leaves", "length_ang": 4.107, "bond_order": 0, "charge": -0.07}, {"atoms": "Ge2–O1", "group": "OH", "length_ang": 1.768, "bond_order": 0.83, "charge": -0.86, "hydrogen_bonds_accepted": 1, "angle_from_the_leaving_atom": 44}, {"atoms": "Ge2–F3", "group": "F", "length_ang": 1.799, "bond_order": 0.58, "charge": -0.6, "hydrogen_bonds_accepted": 0, "angle_from_the_leaving_atom": 119}, {"atoms": "Ge2–Si4", "group": "SiH₃", "length_ang": 2.395, "bond_order": 0.91, "charge": 0.42, "angle_from_the_leaving_atom": 74}, {"atoms": "Ge2–O7", "group": "OH", "length_ang": 1.806, "bond_order": 0.74, "charge": -0.83, "hydrogen_bonds_accepted": 1, "angle_from_the_leaving_atom": 132}], "other_changing_bonds": [{"atoms": "O1–H10", "length_ang": 1.164, "bond_order": 0.46}, {"atoms": "O1–H22", "length_ang": 1.472, "bond_order": 0.22}, {"atoms": "Si5–H10", "length_ang": 1.924, "bond_order": 0.45}, {"atoms": "O8–H22", "length_ang": 1.048, "bond_order": 0.61}]}, {"point": "the products' complex", "molecules": "GeSiH₅O₂F + SiH₄ + 3 H₂O", "free_energy_at_25_C_kJ_per_mol": {"ωB97M-V": -12.6, "PBE0-D3(BJ)": 2.2, "r²SCAN-D4": -10.0, "LC-ωPBE-D3(BJ)": -5.2, "ωB97M-V in C-PCM": -11.4}, "energy_without_thermal_terms_by_ωB97M-V_kJ_per_mol": -48.8, "centre": "Ge2", "centre's_charge": 1.34, "centre's_neighbours": [{"atoms": "Ge2–Si5", "group": "SiH₄, which leaves", "length_ang": 4.11, "bond_order": 0, "charge": 0.57}, {"atoms": "Ge2–O1", "group": "OH", "length_ang": 1.775, "bond_order": 0.83, "charge": -0.89, "hydrogen_bonds_accepted": 0}, {"atoms": "Ge2–F3", "group": "F", "length_ang": 1.822, "bond_order": 0.55, "charge": -0.58, "hydrogen_bonds_accepted": 1}, {"atoms": "Ge2–Si4", "group": "SiH₃", "length_ang": 2.389, "bond_order": 0.93, "charge": 0.46}, {"atoms": "Ge2–O7", "group": "OH", "length_ang": 1.778, "bond_order": 0.82, "charge": -0.87, "hydrogen_bonds_accepted": 0}]}], "barrier": {"at_25_C_kJ_per_mol": {"ωB97M-V": 158.3, "PBE0-D3(BJ)": 150.5, "r²SCAN-D4": 148.2, "LC-ωPBE-D3(BJ)": 168.2, "ωB97M-V in C-PCM": 169.3}, "range_over_the_methods_kJ_per_mol": 21.1, "that_range_as_percent_of_ωB97M-V's_barrier": 13, "by_ωB97M-V_it_runs": "from the separate reactants to saddle 2", "its_parts_by_ωB97M-V_kJ_per_mol": {"energy_in_a_vacuum": 137.3, "the_continuum": -26.2, "zero_point_energy": 0.9, "thermal_enthalpy": -2.5, "minus_T_times_entropy": 48.6}, "the_same_rise_by_the_structures'_B3LYP-D4_kJ_per_mol": 169.6}, "rates": [{"celsius": 25, "barrier_by_ωB97M-V_kJ_per_mol": 158.3, "log10_of_the_rate_per_second_in_pure_water": {"ωB97M-V": -14.9, "PBE0-D3(BJ)": -13.6, "r²SCAN-D4": -13.2, "LC-ωPBE-D3(BJ)": -16.7, "ωB97M-V in C-PCM": -16.9}}, {"celsius": 80, "barrier_by_ωB97M-V_kJ_per_mol": 167.7, "log10_of_the_rate_per_second_in_pure_water": {"ωB97M-V": -11.9, "PBE0-D3(BJ)": -10.8, "r²SCAN-D4": -10.4, "LC-ωPBE-D3(BJ)": -13.4, "ωB97M-V in C-PCM": -13.5}}, {"celsius": 160, "barrier_by_ωB97M-V_kJ_per_mol": 181.5, "log10_of_the_rate_per_second_in_pure_water": {"ωB97M-V": -8.9, "PBE0-D3(BJ)": -8.0, "r²SCAN-D4": -7.7, "LC-ωPBE-D3(BJ)": -10.1, "ωB97M-V in C-PCM": -10.1}}], "another_path": {"mechanism": "direct: no adduct of the new group was found to lie on the path", "points": ["the reactants' complex", {"point": "saddle 4", "what": "Between the two ends of its descents, Ge2–O6 forms, Ge2–Si5 breaks, H21 moves from O6 to O9 and H23 moves from O9 to Si5.", "unstable_mode_per_cm": "649i", "that_mode_mostly_changes": ["O9–H21", "O6–H21"], "free_energy_at_25_C_kJ_per_mol": {"ωB97M-V": 160.3, "PBE0-D3(BJ)": 149.8, "r²SCAN-D4": 145.1, "LC-ωPBE-D3(BJ)": 166.6, "ωB97M-V in C-PCM": 168.8}, "energy_without_thermal_terms_by_ωB97M-V_kJ_per_mol": 123.8, "centre": "Ge2", "centre's_charge": 1.35, "centre's_neighbours": [{"atoms": "Ge2–Si5", "group": "SiH₃, which leaves", "length_ang": 3.76, "bond_order": 0.06, "charge": -0.23}, {"atoms": "Ge2–O1", "group": "OH", "length_ang": 1.791, "bond_order": 0.77, "charge": -0.82, "hydrogen_bonds_accepted": 1, "angle_from_the_leaving_atom": 71}, {"atoms": "Ge2–F3", "group": "F", "length_ang": 1.781, "bond_order": 0.62, "charge": -0.58, "hydrogen_bonds_accepted": 0, "angle_from_the_leaving_atom": 168}, {"atoms": "Ge2–Si4", "group": "SiH₃", "length_ang": 2.397, "bond_order": 0.91, "charge": 0.47, "angle_from_the_leaving_atom": 71}, {"atoms": "Ge2–O6", "group": "OH₂", "length_ang": 1.833, "bond_order": 0.67, "charge": -0.75, "hydrogen_bonds_accepted": 0, "angle_from_the_leaving_atom": 89}], "other_changing_bonds": [{"atoms": "O6–H21", "length_ang": 1.178, "bond_order": 0.45}, {"atoms": "O9–H21", "length_ang": 1.24, "bond_order": 0.39}, {"atoms": "O9–H23", "length_ang": 1.035, "bond_order": 0.65}]}, "the products' complex"], "barrier_at_25_C_kJ_per_mol": {"ωB97M-V": 160.3, "PBE0-D3(BJ)": 149.8, "r²SCAN-D4": 145.1, "LC-ωPBE-D3(BJ)": 166.6, "ωB97M-V in C-PCM": 168.8}}, "other_minima": [{"point": "intermediate 3", "what": "an adduct", "molecules": "GeSi₂H₉O₂F + 3 H₂O", "free_energy_at_25_C_kJ_per_mol": {"ωB97M-V": 20.1, "PBE0-D3(BJ)": 23.6, "r²SCAN-D4": 19.2, "LC-ωPBE-D3(BJ)": 23.7, "ωB97M-V in C-PCM": 19.3}, "energy_without_thermal_terms_by_ωB97M-V_kJ_per_mol": -31.3, "centre": "Ge2", "centre's_charge": 0.89, "centre's_neighbours": [{"atoms": "Ge2–Si5", "group": "SiH₃, which leaves", "length_ang": 2.4, "bond_order": 0.94, "charge": 0.44}, {"atoms": "Ge2–O1", "group": "OH₂", "length_ang": 2.523, "bond_order": 0.17, "charge": -0.78, "hydrogen_bonds_accepted": 0, "angle_from_the_leaving_atom": 79}, {"atoms": "Ge2–F3", "group": "F", "length_ang": 1.857, "bond_order": 0.52, "charge": -0.64, "hydrogen_bonds_accepted": 0, "angle_from_the_leaving_atom": 101}, {"atoms": "Ge2–Si4", "group": "SiH₃", "length_ang": 2.403, "bond_order": 0.94, "charge": 0.43, "angle_from_the_leaving_atom": 129}, {"atoms": "Ge2–O8", "group": "OH", "length_ang": 1.847, "bond_order": 0.69, "charge": -0.8, "hydrogen_bonds_accepted": 2, "angle_from_the_leaving_atom": 112}]}], "net_reaction": {"about": "That bond's reaction with the neutral reagent, between separate molecules in the continuum with no explicit water, each at 1 mol/L but for water, which is pure. Against eight measured equilibria, ωB97M-V's net reactions are 28 kJ/mol (109%) too favourable for the four in which HF replaces a borate's OH, and 6 (47%) off on average for the rest.", "smiles": "O + [OH][Ge]([F])([SiH3])[SiH3] >> [OH][Ge]([OH])([F])[SiH3] + [SiH4]", "free_energy_at_25_C_kJ_per_mol": {"ωB97M-V": -42.1, "PBE0-D3(BJ)": -27.5, "r²SCAN-D4": -40.2, "LC-ωPBE-D3(BJ)": -34.1, "CCSD(T)": -37.8, "ωB97M-V in C-PCM": -43.2}, "energy_without_thermal_terms_by_ωB97M-V_kJ_per_mol": -25.0}, "other_saddles_or_held_points": {"about": "These are the structures' own B3LYP-D4 energies, with no thermal terms, above the reactants' complex. None is on the paths above.", "list": [{"between": ["the reactants' complex", "intermediate 3"], "is_a_saddle": true, "energy_kJ_per_mol": 15.3, "changing_bonds_ang": ["Ge–O 2.59"]}, {"between": ["the reactants' complex", "intermediate 2"], "is_a_saddle": true, "energy_kJ_per_mol": 160.4, "changing_bonds_ang": ["Ge–Si 3.50", "O–H 1.02"]}, {"between": ["the reactants' complex", "an intermediate with the bond broken and a new group on the centre"], "is_a_saddle": false, "energy_kJ_per_mol": 170.1, "changing_bonds_ang": ["Ge–Si 3.91"]}]}, "starts_in_the_search": 8383, "series": ["Ge(SiH₃)–SiH₃, with OH or F on the centre, in which what changes is the number of F groups on the centre", "Ge(SiH₃)(OH)F–SiH₃ with each etchant"], "structures_ang": {"the separate cluster": ["O -0.848 0.313 -1.930", "Ge -0.339 -0.242 -0.282", "F -1.429 -1.676 -0.009", "Si -0.994 1.308 1.446", "Si 1.840 -1.202 -0.611", "H -1.659 0.847 -1.923", "H -0.718 0.681 2.760", "H -2.442 1.588 1.293", "H -0.202 2.551 1.288", "H 2.783 -0.117 -0.976", "H 2.266 -1.853 0.650", "H 1.742 -2.198 -1.706"], "the reactants' complex": ["O 0.278 -1.003 -0.771", "Ge -1.152 -0.916 0.329", "F -1.187 0.869 0.765", "Si -3.075 -1.191 -1.086", "Si -0.708 -1.954 2.458", "O 1.406 1.863 1.276", "O 1.762 2.983 -1.220", "O 2.537 -0.541 0.647", "O 0.446 1.023 -2.615", "H 2.199 0.331 0.978", "H -3.109 -2.592 -1.571", "H -4.292 -0.885 -0.298", "H -2.933 -0.248 -2.221", "H -0.403 -3.386 2.232", "H -1.916 -1.807 3.306", "H 0.449 -1.262 3.074", "H 1.576 2.319 0.415", "H 0.470 1.594 1.215", "H 2.685 2.965 -1.516", "H 1.304 2.295 -1.766", "H 1.137 -0.928 -0.273", "H 2.638 -1.093 1.437", "H -0.463 1.287 -2.823", "H 0.353 0.277 -1.972"], "saddle 1": ["O -0.349 1.655 -0.170", "Ge -0.557 0.152 -1.246", "F 0.780 1.055 -2.465", "Si 1.096 -1.557 -0.964", "Si -2.114 0.413 -3.048", "O 0.526 1.083 2.236", "O 3.136 0.431 2.160", "O -0.860 -0.887 2.382", "O -1.802 -0.622 0.086", "H 0.233 2.266 -0.650", "H 2.362 -0.932 -0.497", "H 0.694 -2.603 0.012", "H 1.352 -2.207 -2.275", "H -1.645 -0.380 -4.215", "H -2.173 1.845 -3.440", "H -3.484 -0.041 -2.689", "H 1.490 0.832 2.200", "H 0.261 1.378 1.307", "H 3.325 -0.097 1.367", "H 3.392 -0.141 2.901", "H -1.556 -0.773 3.050", "H -0.151 0.074 2.388", "H -2.636 -0.131 0.143", "H -1.320 -0.813 1.427"], "intermediate 1": ["O 0.010 1.549 -0.390", "Ge -0.811 0.000 -1.057", "F 0.474 0.289 -2.627", "Si 0.410 -2.025 -0.698", "Si -2.525 0.442 -2.670", "O 1.188 1.239 1.814", "O 3.441 -0.030 1.464", "O -0.530 -0.358 2.784", "O -1.887 -0.142 0.554", "H 0.625 1.854 -1.078", "H 1.850 -1.697 -0.525", "H -0.051 -2.780 0.497", "H 0.270 -2.900 -1.891", "H -2.489 -0.607 -3.723", "H -2.273 1.762 -3.304", "H -3.885 0.456 -2.067", "H 2.065 0.753 1.662", "H 0.739 1.397 0.880", "H 3.369 -0.650 0.719", "H 4.172 0.563 1.226", "H -1.042 0.009 3.521", "H 0.543 0.595 2.304", "H -2.530 0.579 0.632", "H -1.131 -0.302 1.972"], "saddle 2": ["O -1.727 0.147 -0.929", "Ge -0.897 -1.443 -0.935", "F -2.353 -2.489 -1.018", "Si 0.670 -2.046 -2.637", "Si 1.320 1.409 -1.386", "O -0.389 -1.706 0.786", "O -2.531 1.291 1.410", "O -0.543 0.178 2.541", "O 1.507 1.704 2.265", "H -0.982 0.777 -1.151", "H 0.365 -1.206 -3.813", "H 2.020 -1.796 -2.090", "H 0.477 -3.486 -2.940", "H 1.332 2.929 -1.273", "H 2.343 1.280 -2.504", "H 2.290 1.137 -0.230", "H -0.417 -0.595 1.892", "H 0.275 -2.406 0.905", "H -2.380 0.862 0.529", "H -3.390 0.962 1.721", "H 0.277 0.787 2.449", "H -1.367 0.683 2.175", "H 2.234 1.480 2.869", "H 1.865 1.547 1.365"], "intermediate 2": ["O 1.742 1.853 0.155", "Ge 0.482 1.389 -1.062", "F 0.184 2.951 -1.876", "Si 1.029 -0.338 -2.630", "Si -2.124 -1.828 -0.741", "O 1.333 0.512 2.349", "O 0.608 -1.693 1.291", "O -0.887 1.734 2.617", "O -0.978 1.210 -0.056", "H 2.639 1.915 -0.214", "H 2.088 0.206 -3.512", "H 1.514 -1.486 -1.838", "H -0.207 -0.645 -3.380", "H -1.522 -3.039 -1.437", "H -3.041 -1.368 -1.863", "H -3.157 -2.550 0.110", "H 1.063 -0.404 1.948", "H 1.639 1.049 1.548", "H 1.297 -2.046 0.704", "H -0.171 -1.526 0.695", "H -1.599 1.261 3.075", "H 0.446 0.969 2.607", "H -1.313 0.259 -0.137", "H -1.064 1.615 1.649"], "saddle 3": ["O -0.793 -0.507 0.872", "Ge -1.989 0.277 -0.168", "F -3.563 -0.103 0.615", "Si -2.081 -0.369 -2.472", "Si 0.808 -2.700 -0.595", "O 0.518 3.104 1.081", "O -1.817 2.037 0.195", "O 1.068 0.769 1.991", "O 3.185 -0.217 0.847", "H -0.229 -1.360 0.316", "H -0.741 -0.114 -3.044", "H -2.432 -1.805 -2.509", "H -3.118 0.462 -3.127", "H 0.807 -4.128 -0.093", "H 2.309 -2.437 -0.587", "H 0.614 -2.930 -2.078", "H 0.336 3.769 1.763", "H 1.919 0.403 1.569", "H -0.369 2.830 0.733", "H -2.382 2.597 -0.363", "H 0.943 1.738 1.683", "H 0.274 0.243 1.554", "H 3.845 -0.559 1.472", "H 2.887 -1.001 0.343"], "the products' complex": ["O -1.755 -0.707 0.151", "Ge -0.119 -1.337 0.429", "F 0.220 -2.266 -1.101", "Si 0.070 -2.824 2.289", "Si -0.244 2.201 2.517", "O 0.857 1.398 -1.906", "O 1.116 -0.059 0.399", "O 1.061 -0.881 -3.363", "O -1.846 1.430 -1.512", "H 1.229 2.365 2.549", "H 1.438 -3.388 2.256", "H -0.162 -2.029 3.515", "H -0.957 -3.874 2.116", "H -0.856 3.168 3.466", "H -0.608 0.826 2.932", "H -0.756 2.474 1.154", "H 1.437 2.129 -2.169", "H 0.810 -1.468 -2.621", "H 1.049 0.541 -0.386", "H 1.028 0.655 -2.541", "H 1.954 -1.163 -3.614", "H -1.795 0.070 -0.473", "H -2.283 1.215 -2.350", "H -0.889 1.524 -1.737"], "saddle 4": ["O -1.388 0.995 -0.551", "Ge -1.076 -0.753 -0.315", "F -2.691 -1.207 0.284", "Si -0.289 -2.152 -2.095", "Si 1.966 0.839 -1.847", "O -0.137 -0.982 1.243", "O -0.868 0.479 3.215", "O -1.919 2.467 1.726", "O 2.247 -0.941 0.865", "H -0.704 1.397 -1.125", "H -0.054 -1.271 -3.255", "H 0.933 -2.815 -1.598", "H -1.374 -3.126 -2.361", "H 2.346 0.427 -3.256", "H 2.913 2.015 -1.679", "H 0.716 1.647 -2.201", "H -2.879 2.570 1.809", "H -0.413 -0.395 2.046", "H -0.110 0.821 3.714", "H -1.271 1.270 2.765", "H 1.034 -1.002 1.118", "H -1.783 2.001 0.867", "H 2.219 -0.448 -0.045", "H 2.582 -1.835 0.675"], "intermediate 3": ["O -1.356 0.622 0.042", "Ge 0.849 0.126 1.164", "F 2.443 -0.413 1.950", "Si 1.663 2.031 -0.054", "Si -0.641 0.063 3.045", "O 0.791 -0.975 -2.613", "O -1.916 -2.126 -0.206", "O 0.714 -1.382 0.106", "O -0.906 1.165 -2.600", "H 1.386 -2.032 0.373", "H 2.761 2.635 0.740", "H 2.186 1.572 -1.364", "H 0.579 3.021 -0.250", "H 0.104 -0.370 4.252", "H -1.738 -0.893 2.758", "H -1.193 1.423 3.260", "H -0.263 0.419 -2.710", "H 0.389 -1.753 -3.028", "H -2.274 -2.524 0.602", "H -0.945 -2.059 -0.050", "H -1.778 -0.261 -0.041", "H 0.781 -1.167 -1.643", "H -0.413 1.966 -2.837", "H -1.224 0.912 -0.896"]}, "run_times": ["search by a learned potential (OrbMol-v2) plus a model of solvation (24 atoms): 944 s on 32 vCPUs (AMD EPYC).", "convergence of saddles, with the descents to their ends, by B3LYP-D4 in C-PCM water, in PySCF, 9 runs (24 atoms): 542 to 1,571 s each on 8 vCPUs (AMD EPYC, Intel Xeon).", "relaxation of the lowest candidates by B3LYP-D4 in C-PCM water, in PySCF, 5 runs (24 atoms): 356 to 818 s each on 8 vCPUs (AMD EPYC, Intel Xeon).", "vibrations by B3LYP-D4 in C-PCM water, in PySCF, 9 runs (24 atoms): 491 to 979 s each on 16 vCPUs (AMD EPYC, Intel Xeon).", "def2-TZVPD single points in PySCF, in four functionals in SMD water, and in ωB97M-V also in C-PCM and a vacuum, 15 runs (3 to 24 atoms): 18 to 949 s each on 4 vCPUs (AMD EPYC, Intel Xeon).", "search by a learned potential (OrbMol-v2) plus a model of solvation, 2 runs (12 atoms): 20 to 287 s each on 16 vCPUs (AMD EPYC).", "relaxation of the lowest candidates by B3LYP-D4 in C-PCM water, in PySCF, 5 runs (3 to 12 atoms): 15 to 133 s each on 4 vCPUs (AMD EPYC, Intel Xeon).", "vibrations by B3LYP-D4 in C-PCM water, in PySCF, 5 runs (3 to 12 atoms): 7 to 341 s each on 4 vCPUs (AMD EPYC, Intel Xeon).", "search by a learned potential (OrbMol-v2) plus a model of solvation, 3 runs (3 to 10 atoms): 10 to 65 s each on 4 vCPUs (AMD EPYC)."]}